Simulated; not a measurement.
{"formula": "Rb3ZnBr5", "space_group": "Pnma", "property": "refractive index and optical absorption", "method": {"name": "r²SCAN+rVV10 by independent particles, moved to HSE06's gap, without excitons, local fields, phonons or spin–orbit coupling", "program": "dft", "known_error": "In our tests on 54 crystals with direct gaps over 1.2 eV, it missed the refractive index measured below the gap by 3% on average, while Abbe numbers were about a quarter too high, and absorption near the edge was often only half the measured."}, "notes": ["The onsets rest on HSE06's gap, which is too narrow in such halides, and leave out excitons, which lower a real edge and so take back part of that error. In our tests on five, that gap lay from 1.5 eV under the measured edge of absorption to 0.3 above it.", "The remaining notes are on the crystal's structure and ground state.", "The gap of a halide in r²SCAN+rVV10 is typically 25 to 35% too narrow, by our tests."], "caution": "Some of these results are doubtful; see the notes after them.", "structure": {"cell": {"a": 8.946, "b": 10.442, "c": 13.182}, "sites": [["Rb", "4c", 0.0844, 0.25, 0.0473], ["Rb", "8d", 0.0825, 0.0168, 0.3281], ["Zn", "4c", 0.1898, 0.25, 0.607], ["Br", "4c", 0.1339, 0.25, 0.7849], ["Br", "4c", 0.3299, 0.25, 0.2658], ["Br", "4c", 0.4614, 0.25, 0.9904], ["Br", "8d", 0.1874, 0.5547, 0.0632]], "relaxed_in": "r²SCAN+rVV10", "starting_structure": "a calculated one from the Materials Project"}, "values": {"refractive_index_at_long_wavelengths": 1.71, "electronic_permittivity": 2.93, "refractive_index_at_589_nm": 1.74, "refractive_index_at_589_nm_by_polarisation": {"along a": 1.73, "along b": 1.75, "along c": 1.74}, "birefringence_at_long_wavelengths": 0.017, "birefringence_at_589_nm": 0.017, "abbe_number": 36, "onset_of_direct_absorption_at_1_per_μm_eV": 5.08, "onset_above_band_gap_eV": 0.11, "onset_of_direct_absorption_at_10_per_μm_eV": 5.91, "direct_absorption_at_589_nm_per_μm": 0, "efficiency_of_an_ideal_solar_cell_0.5_μm_thick_by_direct_absorption_percent": 0.0}, "measured": ["Measured on Rb3ZnBr5 (phase not stated): refractive index 1.656 (at 589 nm)."], "ground_state": {"method": "r²SCAN+rVV10", "program": "dft", "energy_above_hull_meV_per_atom": 0, "magnetic_order": "none"}, "notes_on_the_results": {"notes": ["Every transition is moved up by 0.67 eV, which makes the least direct gap 4.97 eV, as in HSE06. That is also its band gap.", "The transition across r²SCAN+rVV10's least direct gap, at Γ, is allowed: its Kane energy 2|p|²/m is 1.51 eV, as a mean over polarisations (0.00 along a, 0.00 along b and 4.5 along c). Another strong transition lies only 0.11 eV higher, and isn't counted.", "Some polarisation reaches 1 per μm at 4.99 eV, and at 5.31 eV all of them do, a spread of 0.32 eV. By axis, it is first reached at 5.11 eV along a, 5.31 eV along b and 4.99 eV along c.", "Up to 12 eV, the mean ε₂, smoothed by 0.1 eV, has a peak of 5.3 at 8.1 eV.", "Spin–orbit coupling, which is left out, narrows the least direct gap by 0.12 eV, and may move the onsets by as much."]}, "run_times": {"this_property": ["HSE06 single point with band energies (36 atoms, 4 k-points, bands at 6 k-points): 40 s on 32 vCPUs (AMD EPYC).", "r²SCAN+rVV10 single point with independent-particle optics (36 atoms, 16 k-points, 357 bands, k·p interpolation between the k-points): 82 s on 16 vCPUs (AMD EPYC).", "r²SCAN+rVV10 single point with independent-particle optics (36 atoms, 16 k-points, 1 k-point for the optics, 98 empty bands): 39 s on 16 vCPUs (AMD EPYC).", "Together these used 54 vCPU-minutes."]}}